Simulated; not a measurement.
{"formula": "Cs2KMn2Br7", "space_group": "I4/mmm", "property": "band gap", "method": {"name": "HSE06, without phonons or spin–orbit coupling", "program": "dft"}, "notes": ["Whether the gap is direct is judged in the zone of the magnetic cell, which is twice as large as the crystal's primitive cell and folds its bands.", "Excitations within a partly filled d shell can absorb light far below this gap.", "The remaining notes are on the crystal's structure and ground state.", "r²SCAN+U+rVV10 can choose the wrong magnetic order, or give one to a crystal that really has none."], "structure": {"cell": {"a": 5.341, "c": 27.936}, "sites": [["Cs", "4e", 0, 0, 0.1804], ["K", "2a", 0, 0, 0], ["Mn", "4e", 0, 0, 0.4038], ["Br", "2b", 0, 0, 0.5], ["Br", "4e", 0, 0, 0.3091], ["Br", "8g", 0, 0.5, 0.0904]], "relaxed_in": "r²SCAN+U+rVV10 (U = 1.7 eV on Mn)", "starting_structure": "a calculated one from the Alexandria database"}, "values": {"band_gap_eV": 4.47, "gap_type": "indirect", "least_direct_gap_eV": 4.67, "sizes_of_the_largest_moments_within_atomic_spheres_μB": {"Mn": 4.51}}, "ground_state": {"method": "r²SCAN+U+rVV10", "program": "dft", "energy_above_hull_meV_per_atom": 43, "band_gap_eV": 3.87, "magnetic_order": "antiferromagnetic"}, "notes_on_the_results": {"on_the_method": {"known_error": "We have no test on such salts of divalent manganese, and in our tests on ten ionic halides without moments, to which it gave 4 to 6 eV, HSE06 was 1.1 to 2.6 eV narrower than the measured band gap."}}, "run_times": {"this_property": ["HSE06 single point with band energies (24 atoms, 15 k-points, bands at 7 k-points, spin-polarised): 50 s on 32 vCPUs (Intel Xeon)."]}}